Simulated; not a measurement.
{"formula": "Rb3AuI2", "space_group": "Immm", "property": "Bader charges", "method": {"name": "r²SCAN+rVV10, with Bader's analysis of the density", "program": "our DFT code", "known_error": "In our tests on over 100 crystals, our DFT code's and VASP's mean charges of an element differed by 0.01 e in the median, and by about 0.3 e at most, in perchlorates, where our DFT code's match a calculation with all the electrons."}, "notes": ["A Bader charge is not an oxidation state: in a salt it's usually smaller, and in an alloy it also counts how the atoms share the space.", "Our own script averages the atoms' charges, and gives any maximum of the density on a bond between two like atoms of a non-metal or metalloid to those atoms.", "The values leave out spin–orbit coupling.", "The remaining notes are on the crystal's structure and ground state.", "In our tests on compounds of Rh, Ir, Pd, Pt or Au with oxygen or a halogen, the gap in r²SCAN+rVV10 was typically 30 to 50% narrower than HSE06's, which may itself be too wide."], "values": {"mean_charges_e": {"Rb": 0.81, "Au": -0.81, "I": -0.81}, "mean_basin_volumes_Å3": {"Rb": 30.4, "Au": 55.8, "I": 63.2}}, "structure": {"cell": {"a": 5.057, "b": 7.183, "c": 15.192}, "sites": [["Rb", "2a", 0, 0, 0], ["Rb", "4i", 0, 0, 0.3428], ["Au", "2d", 0.5, 0, 0.5], ["I", "4j", 0.5, 0, 0.1698]], "relaxed_in": "r²SCAN+rVV10", "starting_structure": "a calculated one, made by putting other elements into a structure from the Materials Project or the Crystallography Open Database and relaxing it with the learned potential PET-OMat"}, "ground_state": {"method": "r²SCAN+rVV10", "program": "our DFT code", "energy_above_hull_meV_per_atom": 45, "magnetic_order": "none"}, "run_times": {"this_property": ["Our DFT code, r²SCAN+rVV10 single point with Bader charges (6 atoms, 144 k-points): 18 s on 4 vCPUs (AMD EPYC)."]}}